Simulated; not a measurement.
{"formula": "Sr2ZrPd3Sb4", "space_group": "P-4m2", "property": "orbital make-up of the electronic states", "method": {"name": "r²SCAN, with Löwdin's projections of the states", "program": "our DFT code", "known_error": "In our tests on 61 crystals, our DFT code and VASP agreed within 0.05 eV on a centre and 1 point on a share nine times in ten, but another choice of orbitals often changes a share by 10 to 60% of itself, and typically moves a centre by 0.1 eV, or by 0.3 for an early metal's d and 0.7 for a metal's p."}, "notes": ["Our DFT code projects the states on free atoms' orbitals, made orthogonal by Löwdin's method, and our own script averages over energy, so counts and shares are approximate.", "A shell's centre is the mean energy of the middle 80% of its filled states, over all its element's atoms, and its marks are the means around their 10% and 90% points. Its count includes its share of the bonds, so a formally empty shell has one too.", "Energies are from the Fermi level, and states are counted down to −12 eV, or −17 for Zr 4d, Sb 5s and Sb 5p. A shell may have gaps between its marks, so its centre is a mean and needn't be a level. Weight in a distant band can pull a mark far out, and the centre too.", "Densities of states are of both spins, and are converged to about 5%, except beside narrow peaks and in dips. Those at the Fermi level are averaged over about 0.1 eV, so beside a steep edge they take in its tail.", "The rest of the states lies in shells that aren't named, such as most elements' outer s, or in no orbital, as between the atoms. Most metals' empty p shells aren't projected on, so their neighbours' counts and shares take in part of that weight.", "The empty d shell of Sr is projected on for the shares, and not for the counts.", "The d shell of Sr is wide enough to take in part of the neighbours' states, so its weight at the Fermi level can be too high.", "These states are calculated without spin–orbit coupling, which would split Sb 5p."], "values": {"filled_shells": {"Zr 4d": {"electrons_per_atom": 3.1, "centre_eV": -2.31, "lower_mark_eV": -5.9, "upper_mark_eV": -0.5}, "Pd 4d": {"electrons_per_atom": 9.4, "centre_eV": -3.3, "lower_mark_eV": -4.7, "upper_mark_eV": -1.7}, "Sb 5s": {"electrons_per_atom": 1.7, "centre_eV": -9.87, "lower_mark_eV": -11.3, "upper_mark_eV": -4.6}, "Sb 5p": {"electrons_per_atom": 3.8, "centre_eV": -3.4, "lower_mark_eV": -5.5, "upper_mark_eV": -1.0}}, "states_at_the_fermi_level_per_eV_per_atom": 0.41, "mean_states_per_eV_per_atom_in_ranges_from_the_fermi_level": {"−1.5 to 0 eV": 0.43, "−0.3 to 0 eV": 0.22, "0 to 0.3 eV": 0.53, "0 to 1.5 eV": 0.46}, "shares_at_the_fermi_level_percent": {"Zr 4d": 52, "Sb 5p": 13, "Sr 4d": 12, "Pd 4d": 11, "Sb 5s": 2, "the rest": 11}, "states_at_the_fermi_level_per_eV_per_atom_of_its_element": {"Sr 4d": 0.24, "Zr 4d": 2.12, "Pd 4d": 0.15, "Sb 5s": 0.018, "Sb 5p": 0.13}}, "structure": {"cell": {"a": 4.593, "c": 11.658}, "sites": [["Sr", "2g", 0, 0.5, 0.2659], ["Zr", "1a", 0, 0, 0], ["Pd", "1b", 0.5, 0.5, 0], ["Pd", "2g", 0, 0.5, 0.6263], ["Sb", "1c", 0.5, 0.5, 0.5], ["Sb", "1d", 0, 0, 0.5], ["Sb", "2g", 0, 0.5, 0.8575]], "relaxed_in": "r²SCAN", "starting_structure": "a calculated one from the Alexandria database"}, "ground_state": {"method": "r²SCAN", "program": "our DFT code", "energy_above_hull_meV_per_atom": 59, "magnetic_order": "none"}, "notes_on_the_results": {"notes": ["Within 1.5 eV of the Fermi level the density of states, per eV and atom and averaged over about 0.1 eV, is highest (0.80) at the lower end of that range. Within 1.5 eV of the Fermi level it is lowest (0.18) at −0.15 eV."]}, "run_times": {"this_property": ["Our DFT code, r²SCAN single point with density of states, 2 runs (10 atoms, 192 k-points, 1,176-point k-mesh for the density of states): 37 to 40 s each on 16 vCPUs (AMD EPYC).", "Of these, the runs added for the analysis of the shells (methods run: r²SCAN) used 9.9 vCPU-minutes.", "Of these, the runs added for the analysis of the Fermi level (methods run: r²SCAN) used 11 vCPU-minutes.", "A calculation may also rest on runs that weren't added for it."]}}